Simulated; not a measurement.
{"material": "amorphous SiO₂/largely crystalline HfO₂ with an oxide layer of 75% La and 25% Nb", "family": "dipole layers between amorphous silica and largely crystalline hafnia", "design": {"dopant": "Nb", "codopant": "La", "share": 75}, "added_cations_1e14_per_cm2": {"La": 5.44, "Nb": 1.81}, "method": "Learned potentials made this structure. NEP89 quenched the two films, and PET-MAD relaxed them, and then, with every mass set to 25 u, melted the middle of the stack at 5000 K, held it at 3200 K for 4.5 ps, cooled it to 1400 K in 9 ps and then to 100 K, and relaxed it. r²SCAN at 500 eV (PAW, Γ point, dipole correction) then relaxed it for up to 12 steps, towards 0.12 eV/Å. Atoms tagged 0 stayed where the potentials put them, and those tagged 2 moved as one body. The undoped stacks' and crystalline oxides' values were calculated beforehand in the DFT code, with the same PAW files. A threshold shift is the vacuum step of a blank, which is the same stack with a layer of HfO₂, less this stack's.", "check_against_measurements": "This method missed its check: for six elements, differences between mean shifts were 0.32 V off, where 0.25 was allowed and predicting no change gives 0.44. That supports a large change's direction, and not its size. The other quantities are unchecked. No measured shift was compared for Nb.", "limits": "There is no silicon channel, gate metal or fixed charge, and the layer was put at the interface by hand. The potentials have no explicit long-range electrostatics. PET-MAD's energies favour large dipoles more than r²SCAN's do, so it probably exaggerates differences between layers. The slab's free faces can set its gap. The melt's height is fixed by an assumed volume for each oxide, which the added thickness mostly repeats.", "note": "This is one small glass. Its step scatters from glass to glass by 0.6 to 1.2 V, depending on the layer, so only the mean of many is a prediction. A state's shares are as the DFT code divides it among the atoms, and another division would give other shares.", "zero_of_the_shifts": "The blank only adds HfO₂ to HfO₂, which should shift nothing, yet its vacuum step lies 0.26 ± 0.05 V from that of the stack with no layer, for an unknown cause. So the zero of these shifts is unsure by about that much, and those from the blank were mostly more negative than the measured ones.", "threshold_shift_of_all_cells_V": {"mean": -0.548, "standard_error": 0.065, "cells": 128, "mean_from_the_stack_with_no_layer": -0.283}, "r2SCAN": {"vacuum_step_hafnia_less_silica_eV": -0.789, "slab_gap_eV": 3.692, "highest_filled_state_shares": {"O": 0.94, "Si": 0.01, "Hf": 0.03, "Nb": 0.0, "La": 0.02}, "lowest_empty_state_shares": {"O": 0.35, "Si": 0.0, "Hf": 0.06, "Nb": 0.46, "La": 0.13}, "threshold_shift_V": -1.033, "largest_force_left_eV_per_angstrom": 0.107, "dopants": {"La": {"effective_coordination_number": 5.89, "oxygen_bond_angstrom": 2.458, "share_of_its_oxygens_on_Si": 0.32, "share_of_its_oxygens_on_Hf": 0.71}, "Nb": {"effective_coordination_number": 4.65, "oxygen_bond_angstrom": 1.927, "share_of_its_oxygens_on_Si": 0.0, "share_of_its_oxygens_on_Hf": 0.7}}, "Si_O_Si_bridges": 43, "oxygens_on_one_Si": 10, "O_O_bonds": 0}, "structure_from_the_learned_potentials": {"cell_angstrom": [10.5, 10.5, 30.0], "elements": "O O Si O O O O O O Si Si Si Si O O Si O Si O O O Si Si O O Si O O Si O O O O Si O Si Si O O Si O O O O O O O O Si O O O Si O O O O Si Si Si Si O Si Si O O O O O Si O O Hf O O Hf O Hf Hf O O O Hf Hf O O Hf O Hf O Hf O O O Hf O Hf O O O O O Hf O O O O O O O O O O O O O O O O Hf O O Hf Hf O O O Hf O O Hf Hf O O O Hf O O Hf Hf O Hf Hf Hf O Nb La O O O O O O O O La O La O Nb O O La O La La", "tags": "1100100101001000111011101110101010011110011010010110010101100001001110102121212121212111222222121111122122221112111121111112112222112222122121221111111111111111111111", "positions_angstrom": [[7.434, 6.086, 14.345], [4.236, 8.384, 10.054], [0.344, 5.976, 6.388], [9.718, 9.804, 5.577], [2.838, 3.477, 12.473], [4.152, 6.838, 8.075], [7.251, 0.693, 5.461], [7.238, 4.498, 11.857], [0.529, 8.757, 7.695], [8.146, 0.73, 10.939], [0.458, 9.596, 9.068], [3.5, 6.407, 6.648], [2.95, 8.795, 10.963], [6.832, 5.11, 6.938], [0.654, 3.058, 8.12], [5.507, 4.121, 6.807], [7.08, 0.062, 9.903], [9.039, 8.342, 11.243], [8.046, 5.439, 9.385], [6.113, 8.684, 8.081], [3.24, 4.376, 10.042], [4.834, 4.197, 9.786], [7.181, 5.727, 10.724], [4.323, 5.068, 6.191], [10.166, 7.558, 12.176], [1.806, 0.373, 14.554], [5.308, 2.956, 13.292], [5.189, 3.599, 8.315], [0.271, 2.066, 9.434], [5.562, 2.706, 5.935], [5.387, 7.916, 13.288], [8.28, 10.356, 7.664], [9.338, 1.613, 10.205], [6.818, 10.139, 8.348], [4.544, 0.043, 5.545], [2.095, 3.98, 11.14], [3.676, 2.786, 13.682], [1.081, 6.321, 13.963], [6.224, 6.949, 17.186], [5.759, 1.071, 6.098], [3.595, 9.379, 7.695], [2.352, 7.534, 11.819], [5.418, 2.998, 10.718], [9.48, 6.137, 7.318], [3.149, 1.195, 13.812], [8.721, 3.647, 7.668], [3.735, 7.748, 5.686], [9.673, 8.886, 9.843], [0.486, 8.895, 6.061], [1.138, 5.264, 11.498], [7.8, 7.221, 11.18], [1.92, 6.02, 6.866], [4.563, 8.34, 8.499], [0.588, 2.631, 17.213], [1.916, 9.595, 5.616], [5.624, 5.59, 10.212], [0.292, 7.362, 5.492], [1.114, 6.66, 12.379], [6.354, 3.08, 12.025], [8.717, 0.44, 6.193], [3.476, 9.358, 6.067], [0.119, 4.393, 5.909], [10.071, 3.192, 6.904], [9.635, 3.29, 16.778], [9.642, 1.796, 6.191], [0.574, 0.648, 8.691], [1.72, 9.306, 10.04], [2.205, 0.485, 16.144], [8.527, 2.292, 16.148], [8.234, 5.179, 7.805], [7.432, 1.797, 12.002], [5.866, 0.78, 7.694], [6.712, 5.899, 23.012], [7.445, 8.811, 18.825], [4.963, 7.012, 22.721], [6.808, 6.848, 19.197], [6.71, 4.526, 24.484], [7.173, 2.142, 18.035], [1.464, 3.235, 24.112], [6.658, 0.164, 20.874], [3.214, 4.526, 24.483], [6.355, 3.846, 17.17], [8.463, 8.485, 24.108], [6.115, 9.206, 17.146], [1.466, 9.74, 22.526], [3.595, 9.895, 11.905], [8.561, 4.458, 20.309], [2.001, 2.748, 19.618], [3.212, 5.899, 23.01], [3.212, 9.776, 24.484], [10.213, 0.652, 23.008], [10.213, 4.528, 24.485], [3.213, 2.085, 24.539], [6.713, 7.335, 24.537], [1.422, 9.535, 20.377], [1.464, 4.49, 22.528], [10.434, 6.927, 18.809], [10.262, 5.779, 20.845], [9.957, 4.645, 15.962], [6.764, 0.505, 16.813], [1.33, 0.229, 18.77], [8.461, 4.49, 22.53], [8.463, 3.235, 24.112], [1.739, 7.961, 18.998], [10.213, 2.087, 24.536], [3.212, 7.334, 24.535], [4.963, 1.764, 22.722], [10.213, 7.338, 24.536], [3.407, 6.624, 17.471], [5.337, 7.905, 20.051], [10.005, 8.539, 20.068], [8.461, 9.74, 22.524], [3.249, 0.576, 20.851], [10.281, 0.464, 20.875], [7.452, 8.574, 15.466], [5.296, 1.708, 18.832], [8.462, 7.014, 22.721], [3.084, 5.52, 20.802], [7.006, 5.741, 20.9], [4.412, 9.698, 13.69], [3.178, 8.569, 20.797], [10.157, 3.186, 20.625], [0.055, 1.818, 19.176], [6.712, 0.649, 23.012], [1.106, 5.305, 18.626], [7.104, 3.124, 19.975], [10.212, 9.778, 24.478], [1.464, 8.485, 24.108], [4.962, 9.737, 22.527], [1.464, 1.766, 22.721], [8.492, 9.947, 20.275], [1.326, 4.418, 20.427], [4.964, 4.488, 22.526], [6.714, 2.085, 24.538], [6.713, 9.776, 24.483], [4.963, 8.483, 24.111], [0.272, 0.595, 14.24], [8.462, 1.766, 22.721], [3.212, 0.649, 23.012], [3.559, 7.002, 19.52], [1.462, 7.015, 22.72], [4.792, 9.898, 20.354], [10.212, 5.9, 23.012], [4.964, 3.234, 24.11], [6.006, 0.256, 13.949], [6.063, 7.18, 14.825], [2.424, 8.666, 16.68], [9.006, 3.403, 18.321], [3.632, 3.979, 17.623], [4.79, 5.788, 15.321], [0.186, 7.402, 16.858], [5.179, 5.536, 19.072], [3.234, 3.424, 15.076], [2.39, 9.336, 14.332], [8.704, 0.873, 18.874], [9.459, 6.818, 14.983], [1.175, 2.741, 10.589], [1.855, 4.875, 16.21], [8.606, 5.984, 18.814], [5.022, 5.13, 17.114], [4.74, 8.773, 15.681], [4.396, 9.637, 18.267], [8.066, 0.466, 14.656], [8.58, 9.86, 11.87], [4.903, 3.464, 20.354], [3.168, 1.62, 17.816]]}, "structure_after_r2SCAN": {"cell_angstrom": [10.5, 10.5, 30.0], "elements": "O O Si O O O O O O Si Si Si Si O O Si O Si O O O Si Si O O Si O O Si O O O O Si O Si Si O O Si O O O O O O O O Si O O O Si O O O O Si Si Si Si O Si Si O O O O O Si O O Hf O O Hf O Hf Hf O O O Hf Hf O O Hf O Hf O Hf O O O Hf O Hf O O O O O Hf O O O O O O O O O O O O O O O O Hf O O Hf Hf O O O Hf O O Hf Hf O O O Hf O O Hf Hf O Hf Hf Hf O Nb La O O O O O O O O La O La O Nb O O La O La La", "tags": "1100100101001000111011101110101010011110011010010110010101100001001110102121212121212111222222121111122122221112111121111112112222112222122121221111111111111111111111", "positions_angstrom": [[7.731, 6.575, 14.16], [4.278, 8.436, 10.051], [0.344, 5.976, 6.388], [9.718, 9.804, 5.577], [2.898, 3.739, 12.434], [4.152, 6.838, 8.075], [7.251, 0.693, 5.461], [7.292, 4.618, 11.818], [0.529, 8.757, 7.695], [8.162, 0.802, 10.897], [0.458, 9.596, 9.068], [3.5, 6.407, 6.648], [3.001, 8.912, 10.94], [6.832, 5.11, 6.938], [0.654, 3.058, 8.12], [5.507, 4.121, 6.807], [7.084, 0.111, 9.892], [9.048, 8.428, 11.226], [8.064, 5.484, 9.368], [6.113, 8.684, 8.081], [3.246, 4.452, 9.965], [4.845, 4.265, 9.761], [7.197, 5.826, 10.687], [4.323, 5.068, 6.191], [10.224, 7.679, 12.123], [1.945, 0.643, 14.417], [5.392, 3.209, 13.252], [5.189, 3.599, 8.315], [0.314, 2.081, 9.437], [5.562, 2.706, 5.935], [5.608, 8.296, 13.121], [8.28, 10.356, 7.664], [9.368, 1.663, 10.176], [6.818, 10.139, 8.348], [4.544, 0.043, 5.545], [2.107, 4.105, 11.084], [3.772, 3.044, 13.614], [1.232, 6.52, 13.887], [6.634, 7.399, 16.989], [5.759, 1.071, 6.098], [3.595, 9.379, 7.695], [2.444, 7.646, 11.8], [5.435, 3.088, 10.708], [9.48, 6.137, 7.318], [3.266, 1.463, 13.648], [8.721, 3.647, 7.668], [3.735, 7.748, 5.686], [9.653, 8.932, 9.807], [0.486, 8.895, 6.061], [1.152, 5.401, 11.406], [7.816, 7.317, 11.117], [1.92, 6.02, 6.866], [4.563, 8.34, 8.499], [0.97, 3.125, 17.063], [1.916, 9.595, 5.616], [5.642, 5.66, 10.167], [0.292, 7.362, 5.492], [1.18, 6.79, 12.3], [6.413, 3.215, 11.976], [8.717, 0.44, 6.193], [3.476, 9.358, 6.067], [0.119, 4.393, 5.909], [10.071, 3.192, 6.904], [10.002, 3.758, 16.657], [9.642, 1.796, 6.191], [0.574, 0.648, 8.691], [1.732, 9.325, 10.019], [2.332, 0.9, 15.976], [8.908, 2.751, 16.022], [8.234, 5.179, 7.805], [7.494, 1.939, 11.914], [5.866, 0.78, 7.694], [7.178, 6.406, 22.835], [7.904, 9.288, 18.612], [5.429, 7.52, 22.544], [7.25, 7.329, 19.008], [7.176, 5.033, 24.307], [7.57, 2.607, 17.903], [1.93, 3.743, 23.935], [7.11, 0.666, 20.684], [3.679, 5.034, 24.306], [6.75, 4.311, 17.018], [8.929, 8.993, 23.931], [6.484, 9.661, 16.98], [1.931, 10.248, 22.348], [3.634, 10.072, 11.809], [8.982, 4.937, 20.136], [2.465, 3.244, 19.422], [3.677, 6.406, 22.832], [3.678, 10.283, 24.307], [10.679, 1.16, 22.831], [10.678, 5.036, 24.308], [3.679, 2.593, 24.361], [7.179, 7.843, 24.36], [1.879, 10.036, 20.228], [1.93, 4.997, 22.351], [10.856, 7.406, 18.714], [10.708, 6.274, 20.666], [10.276, 5.14, 15.883], [7.131, 0.963, 16.674], [1.804, 0.707, 18.604], [8.927, 4.998, 22.352], [8.929, 3.742, 23.934], [2.166, 8.41, 18.931], [10.679, 2.595, 24.359], [3.678, 7.842, 24.357], [5.429, 2.271, 22.544], [10.679, 7.846, 24.359], [3.838, 7.121, 17.36], [5.791, 8.442, 19.801], [10.441, 9.043, 19.922], [8.927, 10.247, 22.347], [3.703, 1.097, 20.702], [10.736, 0.966, 20.698], [7.763, 9.049, 15.288], [5.665, 2.196, 18.65], [8.928, 7.522, 22.543], [3.533, 6.0, 20.638], [7.488, 6.289, 20.724], [4.598, 10.033, 13.567], [3.658, 9.092, 20.646], [10.606, 3.682, 20.451], [0.507, 2.297, 19.025], [7.178, 1.157, 22.834], [1.534, 5.783, 18.464], [7.497, 3.624, 19.831], [10.678, 10.286, 24.3], [1.93, 8.993, 23.931], [5.428, 10.244, 22.35], [1.93, 2.274, 22.544], [8.93, 10.436, 20.081], [1.773, 4.899, 20.249], [5.43, 4.995, 22.349], [7.179, 2.593, 24.36], [7.179, 10.284, 24.306], [5.429, 8.99, 23.933], [0.408, 0.811, 14.053], [8.928, 2.274, 22.543], [3.678, 1.157, 22.835], [4.018, 7.491, 19.387], [1.928, 7.523, 22.542], [5.229, 10.431, 20.158], [10.678, 6.408, 22.835], [5.43, 3.742, 23.933], [6.163, 0.618, 13.841], [6.333, 7.623, 14.66], [2.772, 9.168, 16.667], [9.392, 3.877, 18.195], [4.024, 4.485, 17.448], [5.102, 6.196, 15.17], [0.603, 7.868, 16.757], [5.623, 6.016, 18.933], [3.396, 3.658, 15.036], [2.586, 9.622, 14.288], [9.148, 1.359, 18.699], [9.732, 7.291, 14.951], [1.203, 2.823, 10.582], [2.189, 5.408, 16.07], [9.04, 6.46, 18.619], [5.426, 5.61, 16.978], [5.057, 9.188, 15.535], [4.788, 10.164, 18.074], [8.309, 0.908, 14.501], [8.62, 9.96, 11.839], [5.26, 3.887, 20.19], [3.532, 2.155, 17.461]]}, "run_times": ["melt and quench of 2 cells with the learned potential PET-MAD, 64 runs (166 atoms): 2,450 to 6,468 s each on 4 vCPUs (AMD EPYC, Intel Xeon).", "r²SCAN relaxation, 128 runs (166 atoms): 124 to 1,191 s each on 16 vCPUs (AMD EPYC, Intel Xeon).", "HSE06 single point, 4 runs (166 atoms): 526 to 824 s each on 16 vCPUs (AMD EPYC, Intel Xeon)."]}